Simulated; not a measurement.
{"reaction": "W(OiPr)5 → W(OH)(OiPr)4 + propene", "what": "Loss of an alkene from OiPr in pentaisopropoxotungsten, in the gas", "ligands": {"OiPr": "isopropoxo", "OH": "hydroxo"}, "about": "Each species is calculated as one uncharged molecule in vacuum, in its lowest form found, whatever its form in a real solid, liquid or vapour. Molecules are chosen to fill series, and some have never been made.", "series": ["Loss of an alkene from OiPr in M(OiPr)5, in the gas", "Loss of an alkene from X in WX5, in the gas"], "method": {"program": "The DFT code, in Gaussian basis sets, with all electrons and scalar relativity (X2C).", "structures": "Shapes, conformers and spins were searched with the learned potential OrbMol-v2. The lowest few of each spin were then relaxed in PBE0-D3(BJ), which also gave the harmonic vibrations. That used x2c-TZVPPall on C and H, and the energies' basis on other atoms.", "energies": "Single points on those structures, each with a search for lower electronic states, in x2c-TZVPPall (quadruple zeta from K on) with added diffuse functions, and with no counterpoise correction. Open shells are unrestricted, and so is a singlet where that lowers it. Each species has the spin that is lowest in ωB97M-V, which is the main method. ωB97M(2) is a double hybrid. Its second-order term can fail badly for a partly filled d shell, above all in the first row.", "thermal_terms": "An ideal gas at 1 bar, of rigid rotors with PBE0-D3(BJ)'s unscaled harmonic vibrations. The entropy of modes under about 100 cm⁻¹ is damped by Grimme's formula. Only one conformer counts, so entropies and free energies of floppy molecules are rough. All the methods share these terms, and the spin–orbit shift.", "charges_and_bond_orders": "Intrinsic charges and spin populations come from the DFT code's own form of intrinsic atomic orbitals, and bond orders are Wiberg–Mayer indices in similar orbitals.", "spin_orbit_coupling": "Its shift is that of self-consistent two-component PBE0, in a triple-zeta basis with spin–orbit core potentials on heavy atoms. A light degenerate radical has its first-order lowering instead, and a free F, Cl or Br atom has its hydride's shift plus that lowering (an atom's from the DFT code's built-in PBE atom)."}, "check_against_measurements": "This kind of step is unchecked, as the check had no such case. On 16 measured enthalpies of reductive elimination (of H2, CH4, SiH4 or a halogen, mostly from groups 13 and 14), ωB97M-V is off by a mean of 11 kJ/mol (3.7%), and passes the marks that were set beforehand.", "check_of_the_search": "Of 139 random reactions that were searched again, with 2.5 times the effort and other random starts, 0 of 263 species and 2 of 32 saddles came out over 4 kJ/mol lower. The largest fall in a barrier was 41 kJ/mol (13%). The reaction enthalpies moved by a mean of 0.1 kJ/mol (0.04%). That leaves out 1 whose repeat hadn't ended.", "products_less_reactants": {"enthalpy_at_298_K_kJ_per_mol": {"ωB97M-V": 67.9, "PBE0-D3(BJ)": 75.3, "r²SCAN-D4": 71.2, "ωB97M(2)": 72.7}, "agreement": "The 4 values agree on its sign. They span 7 kJ/mol, or 11% of ωB97M-V's.", "its_parts_kJ_per_mol": {"ωB97M-V electronic energy": 77.2, "spin–orbit shift": 0.3, "PBE0-D3(BJ) zero-point energy": -11.0, "heating to 298 K": 1.4}, "PBE0-D3(BJ)_entropy_at_298_K_J_per_mol_K": 186, "ωB97M-V_Gibbs_energy_at_1_bar_kJ_per_mol": {"298 K": 12, "500 K": -28, "700 K": -68}, "D3(BJ)_dispersion's_part_of_PBE0's_value_kJ_per_mol": 18.9}, "barrier": {"path": "One step, in the reactant's spin, in which a hydrogen moves from the alkyl group's second carbon to the ligand's donor atom, whose bond to that group breaks. No other mechanism was searched, and one may be faster.", "no_result": "The learned potential OrbMol-v2 found a saddle point, but neither PBE0-D3(BJ) nor ωB97M-V gave one from it that joins these reactants and products. That doesn't show that there is none."}, "species": [{"species": "W(OiPr)5", "name": "pentaisopropoxotungsten", "formula": "C15H35O5W", "spin": "doublet", "⟨S²⟩_in_ωB97M-V": 0.753, "starts_relaxed": {"by the learned potential": 56, "by DFT, until clearly higher": 2}, "in_PBE0-D3(BJ)": {"bonds_to_the_centre": [{"ligand": "OiPr", "count": 1, "distances_Å": {"W–O": 1.851}, "bond_order": 0.97, "relaxed_force_constant_N_per_m": 418, "ligand's_intrinsic_charge_e": -0.3}, {"ligand": "OiPr", "count": 1, "distances_Å": {"W–O": 1.927}, "bond_order": 0.82, "relaxed_force_constant_N_per_m": 344, "ligand's_intrinsic_charge_e": -0.4}, {"ligand": "OiPr", "count": 2, "distances_Å": {"W–O": 1.884}, "bond_order": 0.92, "relaxed_force_constant_N_per_m": 381, "ligand's_intrinsic_charge_e": -0.34}, {"ligand": "OiPr", "count": 1, "distances_Å": {"W–O": 1.94}, "bond_order": 0.79, "relaxed_force_constant_N_per_m": 321, "ligand's_intrinsic_charge_e": -0.41}], "angles_degrees": {"O–W–O": [87, 88, 89, 94, 95, 119, 120, 121, 171]}, "centre's_charge_e": {"intrinsic": 1.81, "Bader": 2.79}, "centre's_intrinsic_spin_population": 0.88, "dipole_moment_D": 1.29, "highest_filled_level_eV": -4.53, "orbital_gap_eV": 3.35, "zero_point_energy_kJ_per_mol": 1290.0, "entropy_at_298_K_J_per_mol_K": 799, "strongest_harmonic_infrared_bands_[cm⁻¹,km/mol]": [[999, 706], [1012, 240], [1137, 306], [1149, 208], [3129, 331]], "atoms_Å": "W 0.000 0.000 0.000; C -1.363 2.863 -2.613; C -0.347 2.579 -1.532; C 1.005 3.196 -1.813; O -0.195 1.166 -1.424; H -1.524 3.938 -2.707; H -2.317 2.391 -2.377; H -1.014 2.478 -3.574; H -0.719 2.939 -0.566; H 1.406 2.822 -2.757; H 1.712 2.955 -1.017; H 0.921 4.282 -1.879; C 2.454 -0.997 -2.732; C 2.180 -1.610 -1.372; C 2.468 -3.097 -1.346; O 0.827 -1.402 -1.032; H 3.502 -1.125 -3.010; H 2.226 0.070 -2.725; H 1.832 -1.473 -3.493; H 2.808 -1.112 -0.621; H 1.840 -3.615 -2.074; H 3.514 -3.297 -1.586; H 2.257 -3.508 -0.357; C 1.408 -0.282 3.434; C 1.814 0.654 2.316; C 3.286 1.003 2.353; O 1.553 0.024 1.065; H 1.602 0.174 4.407; H 0.343 -0.511 3.368; H 1.970 -1.216 3.370; H 1.212 1.565 2.376; H 3.895 0.100 2.278; H 3.534 1.513 3.286; H 3.546 1.661 1.522; C -3.115 1.769 0.831; C -2.105 1.247 1.836; C -2.066 2.090 3.094; O -0.812 1.217 1.273; H -3.118 1.146 -0.065; H -2.877 2.796 0.544; H -4.122 1.758 1.255; H -2.384 0.218 2.095; H -1.785 3.118 2.853; H -3.041 2.105 3.585; H -1.333 1.692 3.798; C -2.372 -3.244 1.117; C -1.615 -2.544 0.009; C -2.368 -2.538 -1.303; O -1.394 -1.199 0.428; H -1.808 -3.208 2.050; H -2.546 -4.290 0.858; H -3.339 -2.763 1.280; H -0.644 -3.025 -0.140; H -3.324 -2.022 -1.190; H -2.564 -3.559 -1.638; H -1.781 -2.033 -2.072"}}, {"species": "W(OH)(OiPr)4", "name": "hydroxotetraisopropoxotungsten", "formula": "C12H29O5W", "spin": "doublet", "⟨S²⟩_in_ωB97M-V": 0.753, "starts_relaxed": {"by the learned potential": 68, "by DFT, until clearly higher": 2}, "in_PBE0-D3(BJ)": {"bonds_to_the_centre": [{"ligand": "OH", "count": 1, "distances_Å": {"W–O": 1.906}, "bond_order": 0.91, "relaxed_force_constant_N_per_m": 384, "ligand's_intrinsic_charge_e": -0.39}, {"ligand": "OiPr", "count": 2, "distances_Å": {"W–O": 1.927}, "bond_order": 0.81, "relaxed_force_constant_N_per_m": 339, "ligand's_intrinsic_charge_e": -0.41}, {"ligand": "OiPr", "count": 1, "distances_Å": {"W–O": 1.844}, "bond_order": 0.99, "relaxed_force_constant_N_per_m": 427, "ligand's_intrinsic_charge_e": -0.29}, {"ligand": "OiPr", "count": 1, "distances_Å": {"W–O": 1.883}, "bond_order": 0.92, "relaxed_force_constant_N_per_m": 378, "ligand's_intrinsic_charge_e": -0.34}], "angles_degrees": {"O–W–O": [84, 87, 88, 96, 98, 118, 119, 123, 166]}, "centre's_charge_e": {"intrinsic": 1.82, "Bader": 2.8}, "centre's_intrinsic_spin_population": 0.89, "dipole_moment_D": 2.17, "highest_filled_level_eV": -4.73, "orbital_gap_eV": 3.49, "zero_point_energy_kJ_per_mol": 1069.7, "entropy_at_298_K_J_per_mol_K": 721, "strongest_harmonic_infrared_bands_[cm⁻¹,km/mol]": [[622, 236], [1001, 530], [1011, 198], [1147, 290], [3130, 268]], "atoms_Å": "W 0.000 0.000 0.000; O -0.794 1.676 0.439; H -0.112 2.325 0.651; C 3.603 1.418 1.635; C 2.921 0.406 0.738; C 3.739 0.095 -0.502; O 1.660 0.913 0.354; H 2.986 1.625 2.512; H 3.761 2.355 1.097; H 4.572 1.047 1.976; H 2.761 -0.522 1.301; H 4.714 -0.315 -0.229; H 3.223 -0.632 -1.131; H 3.896 1.003 -1.088; C -0.379 -0.750 -4.030; C -0.215 -1.378 -2.666; C 0.725 -2.563 -2.666; O 0.297 -0.383 -1.779; H 0.586 -0.410 -4.411; H -1.053 0.105 -3.981; H -0.793 -1.477 -4.732; H -1.192 -1.686 -2.278; H 0.345 -3.348 -3.321; H 1.714 -2.265 -3.021; H 0.827 -2.975 -1.661; C -4.062 -1.068 0.659; C -3.053 -0.130 0.030; C -3.411 0.222 -1.401; O -1.779 -0.743 0.077; H -3.776 -1.307 1.684; H -5.056 -0.616 0.675; H -4.117 -2.001 0.092; H -3.005 0.798 0.611; H -4.382 0.719 -1.445; H -3.462 -0.681 -2.016; H -2.666 0.896 -1.827; C -0.795 -1.731 3.261; C -0.251 -2.283 1.962; C 0.670 -3.465 2.169; O 0.498 -1.265 1.303; H -1.448 -0.879 3.069; H 0.024 -1.403 3.906; H -1.370 -2.492 3.792; H -1.086 -2.570 1.317; H 1.517 -3.184 2.798; H 1.057 -3.825 1.214; H 0.136 -4.284 2.654"}}, {"species": "propene", "name": "propene", "formula": "C3H6", "smiles": "C=CC", "spin": "singlet"}], "run_times": ["search over shapes, conformers and spins, with the learned potential OrbMol-v2, 3 runs (9 to 56 atoms): 18 to 2,154 s each on 4 vCPUs (AMD EPYC).", "PBE0-D3(BJ) relaxations and vibrations, in the DFT code, 2 runs (47 to 56 atoms): 3,199 to 3,797 s each on 32 vCPUs (AMD EPYC).", "single points in four functionals, with PBE0's charges and bond orders, in the DFT code, 2 runs (47 to 56 atoms): 534 to 845 s each on 32 vCPUs (AMD EPYC).", "PBE0-D3(BJ) relaxations and vibrations, in the DFT code (9 atoms): 12 s on 4 vCPUs (AMD EPYC).", "single points in four functionals, with PBE0's charges and bond orders, in the DFT code (9 atoms): 27 s on 4 vCPUs (AMD EPYC).", "PBE0 single points without and with spin–orbit coupling, in the DFT code, 2 runs (47 to 56 atoms): 425 to 617 s each on 16 vCPUs (AMD EPYC).", "PBE0 single points without and with spin–orbit coupling, in the DFT code (9 atoms): 4 s on 4 vCPUs (AMD EPYC).", "search for the saddle point, with the learned potential OrbMol-v2 (56 atoms): 4,893 s on 4 vCPUs (AMD EPYC).", "PBE0-D3(BJ) saddle search and vibrations, in the DFT code (56 atoms): 6,425 s on 32 vCPUs (AMD EPYC).", "ωB97M-V saddle search, relaxations and vibrations, in the DFT code (56 atoms): 547 s on one H200."]}